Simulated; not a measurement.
{"series": "Ions by the loss of CF3 from MH2(CF3), in the gas", "what_changes": "the central atom, M", "about": "These values are gathered from the members' own records, and the series may have further members that aren't given here. A pair of members is compared in the methods that have both. The methods disagree on it if two put it in opposite orders, each by more than any stated margin, and it's otherwise too close to tell if one is within that margin. Signs are counted likewise. A percentage is null where the mean size is within the margin. Agreement between methods doesn't show that they're right.", "quantities": [{"quantity": "the threshold at 0 K of dissociative attachment, with the electron on what is lost, in eV", "methods_and_checks": ["A threshold is the least energy that an electron has to bring for the parts at rest, with no barrier or resonance calculated, and a negative one means that the step gives out energy. Single points in PySCF, in a triple-zeta basis with diffuse functions (quadruple zeta for CCSD(T)), on ωB97X-D3(BJ) structures, with a shared spin–orbit shift and, unless the value is vertical, zero-point energy. A member may never have been made. Each ion has the lowest form that any start reached. Other isomers weren't searched for, and may lie lower. Thresholds of attachment aren't checked against measurements."], "members": [{"member": "e⁻ + BH2(CF3) → BH2 + CF3⁻", "ωB97M-V": 2.66, "PBE0-D3(BJ)": 2.73, "r²SCAN-D4": 2.57, "B2GP-PLYP-D3(BJ)": 2.65, "CCSD(T)": 2.65}, {"member": "e⁻ + AlH2(CF3) → AlH2 + CF3⁻", "ωB97M-V": 1.68, "PBE0-D3(BJ)": 1.66, "r²SCAN-D4": 1.58, "B2GP-PLYP-D3(BJ)": 1.68, "CCSD(T)": 1.66}, {"member": "e⁻ + SiH2(CF3) → SiH2 + CF3⁻", "ωB97M-V": 0.72, "PBE0-D3(BJ)": 1.19, "r²SCAN-D4": 1.26, "B2GP-PLYP-D3(BJ)": 0.97, "CCSD(T)": 0.84}, {"member": "e⁻ + GeH2(CF3) → GeH2 + CF3⁻", "ωB97M-V": 0.24, "PBE0-D3(BJ)": 0.57, "r²SCAN-D4": 0.62, "B2GP-PLYP-D3(BJ)": 0.43, "CCSD(T)": 0.33}, {"member": "e⁻ + SnH2(CF3) → SnH2 + CF3⁻", "ωB97M-V": -0.12, "PBE0-D3(BJ)": 0.12, "r²SCAN-D4": 0.14, "B2GP-PLYP-D3(BJ)": -0.06, "CCSD(T)": -0.11}, {"member": "e⁻ + PH2(CF3) → PH2 + CF3⁻", "ωB97M-V": 1.33, "PBE0-D3(BJ)": 1.43, "r²SCAN-D4": 1.31, "B2GP-PLYP-D3(BJ)": 1.31, "CCSD(T)": 1.31}, {"member": "e⁻ + AsH2(CF3) → AsH2 + CF3⁻", "ωB97M-V": 0.92, "PBE0-D3(BJ)": 1.1, "r²SCAN-D4": 1.02, "B2GP-PLYP-D3(BJ)": 0.98, "CCSD(T)": 0.93}], "agreement": {"margin": 0.05, "all methods": {"on_each_member's_sign": {"agree": 6, "disagree": 1}, "on_each_pair's_order": {"agree": 19, "disagree": 1, "too_close_to_tell": 1}}, "PBE0-D3(BJ) against ωB97M-V": {"on_each_member's_sign": {"agree": 6, "disagree": 1}, "on_each_pair's_order": {"agree": 20, "disagree": 1}, "mean_difference": 0.196, "mean_absolute_difference_as_percent_of_the_mean_size": 18.4, "mean_absolute_difference_in_changes_between_members_as_percent_of_their_mean_size": 18.0}, "r²SCAN-D4 against ωB97M-V": {"on_each_member's_sign": {"agree": 6, "disagree": 1}, "on_each_pair's_order": {"agree": 19, "disagree": 1, "too_close_to_tell": 1}, "mean_difference": 0.153, "mean_absolute_difference_as_percent_of_the_mean_size": 19.4, "mean_absolute_difference_in_changes_between_members_as_percent_of_their_mean_size": 26.5}, "B2GP-PLYP-D3(BJ) against ωB97M-V": {"on_each_member's_sign": {"agree": 7, "disagree": 0}, "on_each_pair's_order": {"agree": 20, "disagree": 0, "too_close_to_tell": 1}, "mean_difference": 0.0757, "mean_absolute_difference_as_percent_of_the_mean_size": 7.7, "mean_absolute_difference_in_changes_between_members_as_percent_of_their_mean_size": 10.7}, "CCSD(T) against ωB97M-V": {"on_each_member's_sign": {"agree": 7, "disagree": 0}, "on_each_pair's_order": {"agree": 21, "disagree": 0}, "mean_difference": 0.0257, "mean_absolute_difference_as_percent_of_the_mean_size": 3.7, "mean_absolute_difference_in_changes_between_members_as_percent_of_their_mean_size": 5.6}}}, {"quantity": "the threshold at 0 K of dissociative ionisation, in eV", "methods_and_checks": ["A threshold is the least energy that an electron has to bring for the parts at rest, with no barrier or resonance calculated, and a negative one means that the step gives out energy. Single points in PySCF, in a triple-zeta basis with diffuse functions (quadruple zeta for CCSD(T)), on ωB97X-D3(BJ) structures, with a shared spin–orbit shift and, unless the value is vertical, zero-point energy. A member may never have been made. Each ion has the lowest form that any start reached. Other isomers weren't searched for, and may lie lower. The check that follows covers only the members that are marked as within it. On 16 measured thresholds of dissociative ionisation (of halomethanes, three hydrides and three carbonyls), ωB97M-V is off by a mean of 0.25 eV (2.1%), which passes the limit of 3% that was set beforehand, as do its trends."], "members": [{"member": "e⁻ + BH2(CF3) → BH2⁺ + CF3 + 2 e⁻", "ωB97M-V": 12.66, "PBE0-D3(BJ)": 12.65, "r²SCAN-D4": 12.62, "B2GP-PLYP-D3(BJ)": 12.52, "CCSD(T)": 12.63}, {"member": "e⁻ + AlH2(CF3) → AlH2⁺ + CF3 + 2 e⁻", "ωB97M-V": 10.49, "PBE0-D3(BJ)": 10.37, "r²SCAN-D4": 10.37, "B2GP-PLYP-D3(BJ)": 10.39, "CCSD(T)": 10.52}, {"member": "e⁻ + SiH2(CF3) → SiH2⁺ + CF3 + 2 e⁻", "ωB97M-V": 11.61, "PBE0-D3(BJ)": 11.62, "r²SCAN-D4": 11.63, "B2GP-PLYP-D3(BJ)": 11.53, "CCSD(T)": 11.71}, {"member": "e⁻ + GeH2(CF3) → GeH2⁺ (as loosely held pieces) + CF3 + 2 e⁻", "note": "GeH2⁺ has 2 stretched or broken Ge–H bonds (2.19 Å) and 1 new H–H contact at a bonding distance (0.77 Å). Without the long bonds, its pieces are Ge (Hirshfeld charge +0.82) and H2 (Hirshfeld charge +0.18). So this value isn't comparable with an intact ion's.", "ωB97M-V": 10.81, "PBE0-D3(BJ)": 10.87, "r²SCAN-D4": 11.03, "B2GP-PLYP-D3(BJ)": 10.83, "CCSD(T)": 10.98}, {"member": "e⁻ + SnH2(CF3) → SnH2⁺ (as loosely held pieces) + CF3 + 2 e⁻", "note": "SnH2⁺ has 2 stretched or broken Sn–H bonds (2.47 Å) and 1 new H–H contact at a bonding distance (0.76 Å). Without the long bonds, its pieces are Sn (Hirshfeld charge +0.86) and H2 (Hirshfeld charge +0.14). So this value isn't comparable with an intact ion's.", "ωB97M-V": 9.43, "PBE0-D3(BJ)": 9.37, "r²SCAN-D4": 9.46, "B2GP-PLYP-D3(BJ)": 9.22, "CCSD(T)": 9.4}, {"member": "e⁻ + PH2(CF3) → PH2⁺ + CF3 + 2 e⁻", "ωB97M-V": 12.84, "PBE0-D3(BJ)": 12.92, "r²SCAN-D4": 12.97, "B2GP-PLYP-D3(BJ)": 12.76, "CCSD(T)": 12.86}, {"member": "e⁻ + AsH2(CF3) → AsH2⁺ + CF3 + 2 e⁻", "ωB97M-V": 12.07, "PBE0-D3(BJ)": 12.09, "r²SCAN-D4": 12.19, "B2GP-PLYP-D3(BJ)": 11.98, "CCSD(T)": 12.04}], "agreement": {"margin": 0.05, "all methods": {"on_each_member's_sign": {"agree": 7, "disagree": 0}, "on_each_pair's_order": {"agree": 21, "disagree": 0}}, "PBE0-D3(BJ) against ωB97M-V": {"on_each_member's_sign": {"agree": 7, "disagree": 0}, "on_each_pair's_order": {"agree": 21, "disagree": 0}, "mean_difference": -0.00286, "mean_absolute_difference_as_percent_of_the_mean_size": 0.5, "mean_absolute_difference_in_changes_between_members_as_percent_of_their_mean_size": 5.5}, "r²SCAN-D4 against ωB97M-V": {"on_each_member's_sign": {"agree": 7, "disagree": 0}, "on_each_pair's_order": {"agree": 21, "disagree": 0}, "mean_difference": 0.0514, "mean_absolute_difference_as_percent_of_the_mean_size": 0.9, "mean_absolute_difference_in_changes_between_members_as_percent_of_their_mean_size": 9.2}, "B2GP-PLYP-D3(BJ) against ωB97M-V": {"on_each_member's_sign": {"agree": 7, "disagree": 0}, "on_each_pair's_order": {"agree": 21, "disagree": 0}, "mean_difference": -0.0971, "mean_absolute_difference_as_percent_of_the_mean_size": 0.9, "mean_absolute_difference_in_changes_between_members_as_percent_of_their_mean_size": 5.2}, "CCSD(T) against ωB97M-V": {"on_each_member's_sign": {"agree": 7, "disagree": 0}, "on_each_pair's_order": {"agree": 21, "disagree": 0}, "mean_difference": 0.0329, "mean_absolute_difference_as_percent_of_the_mean_size": 0.5, "mean_absolute_difference_in_changes_between_members_as_percent_of_their_mean_size": 5.8}}}, {"quantity": "the threshold at 0 K of dissociative attachment, with the electron on what remains, in eV", "methods_and_checks": ["A threshold is the least energy that an electron has to bring for the parts at rest, with no barrier or resonance calculated, and a negative one means that the step gives out energy. Single points in PySCF, in a triple-zeta basis with diffuse functions (quadruple zeta for CCSD(T)), on ωB97X-D3(BJ) structures, with a shared spin–orbit shift and, unless the value is vertical, zero-point energy. A member may never have been made. Each ion has the lowest form that any start reached. Other isomers weren't searched for, and may lie lower. Thresholds of attachment aren't checked against measurements."], "members": [{"member": "e⁻ + BH2(CF3) → BH2⁻ + CF3", "note": "The singlet of BH2⁻ lies too close to its triplet to be sure of its spin.", "ωB97M-V": 4.23, "PBE0-D3(BJ)": 3.82, "r²SCAN-D4": 3.59, "B2GP-PLYP-D3(BJ)": 4.16, "CCSD(T)": 4.16}, {"member": "e⁻ + AlH2(CF3) → AlH2⁻ + CF3", "ωB97M-V": 2.41, "PBE0-D3(BJ)": 2.16, "r²SCAN-D4": 2.16, "B2GP-PLYP-D3(BJ)": 2.41, "CCSD(T)": 2.31}, {"member": "e⁻ + SiH2(CF3) → SiH2⁻ + CF3", "ωB97M-V": 1.58, "PBE0-D3(BJ)": 1.44, "r²SCAN-D4": 1.39, "B2GP-PLYP-D3(BJ)": 1.6, "CCSD(T)": 1.54}, {"member": "e⁻ + GeH2(CF3) → GeH2⁻ + CF3", "ωB97M-V": 1.06, "PBE0-D3(BJ)": 0.91, "r²SCAN-D4": 0.83, "B2GP-PLYP-D3(BJ)": 1.06, "CCSD(T)": 1.03}, {"member": "e⁻ + SnH2(CF3) → SnH2⁻ + CF3", "ωB97M-V": 0.58, "PBE0-D3(BJ)": 0.38, "r²SCAN-D4": 0.3, "B2GP-PLYP-D3(BJ)": 0.48, "CCSD(T)": 0.48}, {"member": "e⁻ + PH2(CF3) → PH2⁻ + CF3", "ωB97M-V": 1.93, "PBE0-D3(BJ)": 1.78, "r²SCAN-D4": 1.69, "B2GP-PLYP-D3(BJ)": 1.86, "CCSD(T)": 1.86}, {"member": "e⁻ + AsH2(CF3) → AsH2⁻ + CF3", "ωB97M-V": 1.57, "PBE0-D3(BJ)": 1.43, "r²SCAN-D4": 1.36, "B2GP-PLYP-D3(BJ)": 1.51, "CCSD(T)": 1.47}], "agreement": {"margin": 0.05, "all methods": {"on_each_member's_sign": {"agree": 7, "disagree": 0}, "on_each_pair's_order": {"agree": 20, "disagree": 0, "too_close_to_tell": 1}}, "PBE0-D3(BJ) against ωB97M-V": {"on_each_member's_sign": {"agree": 7, "disagree": 0}, "on_each_pair's_order": {"agree": 20, "disagree": 0, "too_close_to_tell": 1}, "mean_difference": -0.206, "mean_absolute_difference_as_percent_of_the_mean_size": 10.8, "mean_absolute_difference_in_changes_between_members_as_percent_of_their_mean_size": 7.7}, "r²SCAN-D4 against ωB97M-V": {"on_each_member's_sign": {"agree": 7, "disagree": 0}, "on_each_pair's_order": {"agree": 20, "disagree": 0, "too_close_to_tell": 1}, "mean_difference": -0.291, "mean_absolute_difference_as_percent_of_the_mean_size": 15.3, "mean_absolute_difference_in_changes_between_members_as_percent_of_their_mean_size": 10.8}, "B2GP-PLYP-D3(BJ) against ωB97M-V": {"on_each_member's_sign": {"agree": 7, "disagree": 0}, "on_each_pair's_order": {"agree": 20, "disagree": 0, "too_close_to_tell": 1}, "mean_difference": -0.04, "mean_absolute_difference_as_percent_of_the_mean_size": 2.4, "mean_absolute_difference_in_changes_between_members_as_percent_of_their_mean_size": 4.1}, "CCSD(T) against ωB97M-V": {"on_each_member's_sign": {"agree": 7, "disagree": 0}, "on_each_pair's_order": {"agree": 20, "disagree": 0, "too_close_to_tell": 1}, "mean_difference": -0.0729, "mean_absolute_difference_as_percent_of_the_mean_size": 3.8, "mean_absolute_difference_in_changes_between_members_as_percent_of_their_mean_size": 2.6}}}]}